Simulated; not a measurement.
{"material": "amorphous Fe₆₈Co₂₂B₁₀", "nominal_atomic_percent": {"B": 10.0, "Co": 22.0, "Fe": 68.0}, "how_its_cells_were_made": "The learned potential PET-OMat-S 1.0 cooled 4 melts of about 100 atoms (starting temperature 2600 to 3000 K) at 73 to 220 K/ps, with its pressure corrected to DFT's, to 45% of their starting temperature, and then to 300 K in a few ps. VASP, in r²SCAN at one k-point, with collinear spin from a ferromagnetic start, then relaxed each glass's atoms and volume at 0 K. So fast a quench leaves more disorder than a real glass has, and the composition may really crystallise or unmix.", "cell": "Number 3 of 4. One cell's values scatter about the glass's.", "atoms_in_the_cell": {"B": 10, "Co": 22, "Fe": 68}, "structure": {"method": "A learned potential's quench, relaxed in r²SCAN by VASP.", "cubic_cell_side_angstrom": 10.385, "positions_angstrom": {"B": [[4.43, 6.77, 6.33], [7.59, 8.65, 4.68], [4.91, 4.22, 2.23], [2.49, 7.57, 3.61], [3.78, 8.6, 3.1], [8.85, 1.34, 4.2], [9.5, 8.62, 1.21], [5.54, 9.84, 0.45], [4.92, 6.94, 4.74], [8.18, 4.88, 2.44]], "Co": [[1.3, 9.94, 6.15], [0.27, 5.82, 6.17], [7.28, 8.06, 8.32], [4.01, 5.4, 7.66], [7.81, 5.05, 5.66], [6.55, 4.03, 3.35], [0.46, 0.36, 8.26], [2.21, 0.41, 10.11], [9.61, 9.64, 4.63], [6.3, 5.96, 7.65], [4.48, 0.05, 3.94], [4.75, 8.0, 7.81], [8.62, 6.71, 1.53], [8.99, 7.33, 5.13], [9.96, 4.69, 1.35], [0.52, 6.46, 8.6], [5.73, 8.53, 3.92], [3.19, 0.77, 5.81], [6.32, 0.02, 2.21], [6.49, 2.33, 9.05], [1.69, 4.76, 0.06], [5.63, 3.11, 0.77]], "Fe": [[1.86, 9.75, 3.65], [0.47, 1.49, 4.15], [3.36, 3.35, 6.24], [0.16, 7.96, 2.91], [5.42, 9.89, 6.24], [2.92, 6.53, 9.4], [7.47, 8.77, 0.3], [10.04, 8.57, 7.08], [9.91, 4.47, 9.28], [5.94, 9.96, 8.77], [9.29, 3.37, 3.56], [7.55, 2.79, 5.19], [1.71, 4.51, 7.69], [7.84, 9.38, 6.51], [5.06, 2.06, 2.74], [1.47, 8.69, 9.06], [5.37, 5.0, 5.27], [0.52, 6.81, 0.64], [7.86, 4.09, 8.03], [3.9, 5.21, 0.79], [2.87, 5.88, 5.23], [4.54, 1.13, 10.05], [7.07, 1.35, 7.03], [3.81, 3.53, 9.13], [9.33, 0.09, 2.42], [7.13, 0.32, 4.48], [1.04, 2.52, 10.03], [5.73, 3.62, 7.13], [3.81, 8.96, 10.03], [2.79, 1.84, 3.74], [9.22, 2.15, 8.82], [1.04, 7.73, 5.09], [5.21, 2.07, 5.18], [7.97, 6.11, 9.73], [2.88, 7.54, 1.44], [4.71, 1.51, 7.57], [7.87, 3.75, 0.35], [9.96, 0.16, 0.05], [2.47, 1.8, 8.26], [3.54, 8.52, 5.33], [7.92, 8.6, 2.72], [7.1, 6.47, 3.65], [3.3, 9.87, 7.85], [2.29, 7.35, 7.14], [3.2, 2.58, 1.15], [1.25, 4.04, 4.82], [9.7, 3.64, 6.45], [1.17, 2.12, 6.35], [9.54, 8.19, 9.55], [8.4, 10.28, 8.59], [8.75, 6.45, 7.42], [9.59, 2.32, 1.14], [6.51, 7.42, 5.97], [5.45, 7.09, 9.84], [7.57, 2.0, 2.59], [1.27, 3.47, 2.37], [5.35, 8.14, 1.65], [6.37, 5.65, 1.37], [4.45, 6.22, 2.97], [9.39, 0.98, 6.3], [9.8, 5.71, 3.65], [5.86, 4.7, 9.49], [1.77, 5.79, 2.85], [3.64, 10.37, 1.76], [1.26, 1.1, 1.84], [3.55, 4.06, 3.65], [7.42, 0.96, 0.29], [1.21, 9.19, 1.12]]}}, "density": {"method": "The volume that VASP's r²SCAN gave after the learned potential's quench.", "known_error": "Against 31 measured amorphous metals it was 3% high on average, and its root-mean-square error in a change was 9%.", "g_per_cm3": 7.71}}